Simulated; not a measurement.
{"reaction": "AuMe(C2Me2) → AuMe + butyne", "what": "Loss of C2Me2 from (2-butyne)(methyl)gold as a neutral molecule, in the gas", "ligands": {"Me": "methyl", "C2Me2": "2-butyne"}, "about": "Each species is calculated as one uncharged molecule in vacuum, in its lowest form found, whatever its form in a real solid, liquid or vapour. Molecules are chosen to fill series, and some have never been made.", "series": ["Loss of L from AuMeL as a neutral molecule, in the gas"], "method": {"program": "The DFT code, in Gaussian basis sets, with all electrons and scalar relativity (X2C).", "structures": "Shapes, conformers and spins were searched with the learned potential OrbMol-v2. The lowest few of each spin were then relaxed in PBE0-D3(BJ), which also gave the harmonic vibrations. That used x2c-TZVPPall on C and H, and the energies' basis on other atoms.", "energies": "Single points on those structures, each with a search for lower electronic states, in x2c-TZVPPall (quadruple zeta from K on) with added diffuse functions, and with no counterpoise correction. Open shells are unrestricted, and so is a singlet where that lowers it. Each species has the spin that is lowest in ωB97M-V, which is the main method. ωB97M(2) is a double hybrid. Its second-order term can fail badly for a partly filled d shell, above all in the first row.", "CCSD(T)": "On restricted Hartree–Fock orbitals, in x2c-TZVPPall, plus MP2's change on going to x2c-QZVPPall with added diffuse functions. Hf to Hg instead have cc-pwCVTZ-PP and cc-pwCVQZ-PP, with core potentials. The valence is correlated, with any shells just under it, and the rest is frozen. It isn't extrapolated to a complete basis.", "thermal_terms": "An ideal gas at 1 bar, of rigid rotors with PBE0-D3(BJ)'s unscaled harmonic vibrations. The entropy of modes under about 100 cm⁻¹ is damped by Grimme's formula. Only one conformer counts, so entropies and free energies of floppy molecules are rough. All the methods share these terms, and the spin–orbit shift.", "charges_and_bond_orders": "Intrinsic charges and spin populations come from the DFT code's own form of intrinsic atomic orbitals, and bond orders are Wiberg–Mayer indices in similar orbitals.", "spin_orbit_coupling": "Its shift is that of self-consistent two-component PBE0, in a triple-zeta basis with spin–orbit core potentials on heavy atoms. A light degenerate radical has its first-order lowering instead, and a free F, Cl or Br atom has its hydride's shift plus that lowering (an atom's from the DFT code's built-in PBE atom)."}, "check_against_measurements": "On 25 measured binding enthalpies of neutral ligands (mostly CO on transition metals, and amines and ethers on group 13), ωB97M-V is off by a mean of 13 kJ/mol (12%), and misses the marks that were set beforehand. Its changes between like molecules are 52% off, and 23 of the 27 clear ones have the right sign. The other methods' mean errors are PBE0-D3(BJ) 14% (a miss), r²SCAN-D4 17% (a miss), ωB97M(2) 27% (a miss), CCSD(T) 9.9% on 18. CCSD(T)'s leaves out 2 cases with a free Cu atom or opposed spins, withheld by a rule made after this check showed that such values can be far off.", "check_of_the_search": "Of 139 random reactions that were searched again, with 2.5 times the effort and other random starts, 0 of 263 species and 2 of 32 saddles came out over 4 kJ/mol lower. The largest fall in a barrier was 41 kJ/mol (13%). The reaction enthalpies moved by a mean of 0.1 kJ/mol (0.04%). That leaves out 1 whose repeat hadn't ended.", "products_less_reactants": {"enthalpy_at_298_K_kJ_per_mol": {"ωB97M-V": 118.2, "PBE0-D3(BJ)": 120.4, "r²SCAN-D4": 124.3, "ωB97M(2)": 124.5, "CCSD(T)": 111.3}, "agreement": "The 5 values agree on its sign. They span 13 kJ/mol, or 11% of ωB97M-V's.", "its_parts_kJ_per_mol": {"ωB97M-V electronic energy": 118.4, "spin–orbit shift": 3.9, "PBE0-D3(BJ) zero-point energy": -3.6, "heating to 298 K": -0.4}, "PBE0-D3(BJ)_entropy_at_298_K_J_per_mol_K": 134, "ωB97M-V_Gibbs_energy_at_1_bar_kJ_per_mol": {"298 K": 78, "500 K": 50, "700 K": 23}, "D3(BJ)_dispersion's_part_of_PBE0's_value_kJ_per_mol": 11.2}, "the_broken_bond_in_PBE0-D3(BJ)": {"ligand": "C2Me2", "binds": "by 2 of its 2 possible donor atoms", "distances_Å": {"Au–C": [2.215, 2.216]}, "sum_of_those_bonds'_orders": 0.51, "ligand's_intrinsic_charge_e": 0.0, "ligand's_Bader_charge_e": 0.13, "electronic_energy_to_part_the_unrelaxed_fragments_kJ_per_mol": 142, "their_relaxation_afterwards_kJ_per_mol": {"the rest": -4, "the ligand": -18}}, "ceilings_on_the_rate": {"method": "A rough ceiling, as no path was searched: the equilibrium constant, times the rate at which the two products would rejoin if every collision of hard spheres 5 Å across did so, and at most kT/h. A barrier to rejoining, a change of spin or the need to line up makes the real rate lower, perhaps by powers of ten. It's the forward rate alone, in the high-pressure limit, so a small molecule at a reactor's pressure can be far slower, and a surface far faster. The rates aren't checked against measurements, and an error of 10 kJ/mol changes one 8-fold at 300 °C. The methods share their entropies, whose error can be tenfold too, and isn't in the spread.", "200 °C": {"log10_of_the_rate_per_s": {"ωB97M-V": 3.8, "PBE0-D3(BJ)": 3.6, "r²SCAN-D4": 3.1, "ωB97M(2)": 3.1, "CCSD(T)": 4.6}, "spread_across_methods_in_powers_of_ten": 1.5, "in_ωB97M-V": {"set_by": "the products' parting", "ΔH_kJ_per_mol": 115, "log10_of_the_prefactor_of_exp(−ΔH/RT)_per_s": 16.6}}, "300 °C": {"log10_of_the_rate_per_s": {"ωB97M-V": 6.1, "PBE0-D3(BJ)": 5.9, "r²SCAN-D4": 5.5, "ωB97M(2)": 5.5, "CCSD(T)": 6.7}, "spread_across_methods_in_powers_of_ten": 1.2, "in_ωB97M-V": {"set_by": "the products' parting", "ΔH_kJ_per_mol": 114, "log10_of_the_prefactor_of_exp(−ΔH/RT)_per_s": 16.4}}, "400 °C": {"log10_of_the_rate_per_s": {"ωB97M-V": 7.6, "PBE0-D3(BJ)": 7.4, "r²SCAN-D4": 7.1, "ωB97M(2)": 7.1, "CCSD(T)": 8.2}, "spread_across_methods_in_powers_of_ten": 1.0, "in_ωB97M-V": {"set_by": "the products' parting", "ΔH_kJ_per_mol": 112, "log10_of_the_prefactor_of_exp(−ΔH/RT)_per_s": 16.3}}}, "species": [{"species": "AuMe(C2Me2)", "name": "(2-butyne)(methyl)gold", "formula": "C5H9Au", "spin": "singlet", "starts_relaxed": {"by the learned potential": 40, "by DFT, until clearly higher": 1}, "in_PBE0-D3(BJ)": {"bonds_to_the_centre": [{"ligand": "Me", "count": 1, "distances_Å": {"Au–C": 2.033}, "bond_order": 0.79, "relaxed_force_constant_N_per_m": 255, "ligand's_intrinsic_charge_e": -0.4}, {"ligand": "C2Me2", "count": 1, "binds": "by 2 of its 2 possible donor atoms", "distances_Å": {"Au–C": [2.215, 2.216]}, "sum_of_those_bonds'_orders": 0.51, "ligand's_intrinsic_charge_e": 0.0}], "angles_degrees": {"C–Au–C2Me2": [180]}, "centre's_charge_e": {"intrinsic": 0.4, "Bader": 0.1}, "dipole_moment_D": 4.03, "highest_filled_level_eV": -6.54, "orbital_gap_eV": 6.05, "zero_point_energy_kJ_per_mol": 318.5, "entropy_at_298_K_J_per_mol_K": 412, "strongest_harmonic_infrared_bands_[cm⁻¹,km/mol]": [[1048, 24], [1463, 27], [3033, 40], [3054, 25], [3114, 29]], "atoms_Å": "Au 0.000 0.000 0.000; C -1.867 -0.498 -0.632; H -2.612 -0.213 0.115; H -1.957 -1.571 -0.816; H -2.107 0.030 -1.559; C 1.707 0.208 2.686; C 1.788 0.404 1.244; C 2.119 0.644 0.086; C 2.805 1.003 -1.150; H 0.939 0.848 3.122; H 2.666 0.451 3.149; H 1.457 -0.826 2.924; H 3.834 1.296 -0.933; H 2.302 1.835 -1.644; H 2.820 0.161 -1.843"}}, {"species": "AuMe", "name": "methylgold", "formula": "CH3Au", "spin": "singlet", "spins_tried": ["singlet", "triplet"], "starts_relaxed": {"by the learned potential": 22, "by DFT, until clearly higher": 10}, "in_PBE0-D3(BJ)": {"bonds_to_the_centre": [{"ligand": "Me", "count": 1, "distances_Å": {"Au–C": 2.001}, "bond_order": 1.03, "relaxed_force_constant_N_per_m": 252, "ligand's_intrinsic_charge_e": -0.14}], "centre's_charge_e": {"intrinsic": 0.14, "Bader": -0.01}, "dipole_moment_D": 0.39, "highest_filled_level_eV": -7.04, "orbital_gap_eV": 4.98, "zero_point_energy_kJ_per_mol": 93.6, "entropy_at_298_K_J_per_mol_K": 258, "strongest_harmonic_infrared_bands_[cm⁻¹,km/mol]": [[801, 59], [1202, 40], [1441, 2], [3059, 10], [3169, 2]], "atoms_Å": "Au 0.000 0.000 0.000; C -0.574 1.166 -1.521; H -1.550 1.582 -1.271; H -0.629 0.545 -2.413; H 0.170 1.953 -1.635"}}, {"species": "butyne", "name": "2-butyne", "formula": "C4H6", "smiles": "CC#CC", "spin": "singlet"}], "run_times": ["search over shapes, conformers and spins, with the learned potential OrbMol-v2, 3 runs (5 to 15 atoms): 20 to 105 s each on 4 vCPUs (AMD EPYC).", "PBE0-D3(BJ) relaxations and vibrations, in the DFT code (15 atoms): 227 s on 8 vCPUs (AMD EPYC).", "single points in four functionals, with PBE0's charges and bond orders, in the DFT code (15 atoms): 110 s on 8 vCPUs (AMD EPYC).", "PBE0-D3(BJ) relaxations and vibrations, in the DFT code, 2 runs (5 to 10 atoms): 13 to 449 s each on 4 vCPUs (AMD EPYC).", "single points in four functionals, with PBE0's charges and bond orders, in the DFT code, 2 runs (5 to 10 atoms): 22 to 108 s each on 4 vCPUs (AMD EPYC).", "PBE0 single points without and with spin–orbit coupling, in the DFT code, 3 runs (5 to 15 atoms): 4 to 16 s each on 4 vCPUs (AMD EPYC).", "CCSD(T) in a triple-zeta basis, and MP2 in a quadruple-zeta one, in the DFT code (15 atoms): 262 s on 16 vCPUs (AMD EPYC).", "CCSD(T) in a triple-zeta basis, and MP2 in a quadruple-zeta one, in the DFT code, 2 runs (5 to 10 atoms): 13 to 19 s each on 8 vCPUs (AMD EPYC).", "PBE0-D3(BJ) single points of the two unrelaxed fragments, in the DFT code (5 atoms): 13 s on 4 vCPUs (AMD EPYC)."]}